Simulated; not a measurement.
{"formula": "CoPd5", "space_group": "P-62m", "property": "relaxed structure and formation energy", "method": {"name": "r²SCAN", "program": "dft", "known_error": "On magnetic metals in our tests, it missed measured formation enthalpies by 0.08 eV per atom and volumes by 2% on average. Its competing phases and elements may have used any of our builds. Put on one zero, their energies agreed within 0.13 meV per atom in nine of ten, but about one magnetic run in fifty ended in another state."}, "notes": ["A learned potential took the relaxation's first steps, and DFT finished it. No distortion of lower symmetry was looked for, except any that an order of spins or orbitals brings, so the crystal may be unstable against one.", "The hull is built from a list of measured and predicted phases of these elements, in the same method. Most of those were relaxed by a learned potential and then loosely by DFT, which in a few left the potential's cell as it was.", "In our tests the cohesive energies of 22 transition metals missed by 0.4 eV per atom on average, and a compound carries its elements' errors in proportion.", "The states at the Fermi level are averaged over about 0.1 eV.", "A label such as Pd1 counts that element's sites, in the structure's order.", "The formation energy is relative to ferromagnetic fcc Co (lower in r²SCAN than its usual form) and fcc Pd (ferromagnetic in r²SCAN, unlike the real metal; the moments lower that metal by about 10 meV per Pd atom).", "r²SCAN puts the magnetic metals Cr, Fe and Co too low in energy beside many of their compounds, so one that has been made can seem unstable, most of all where that element is among its competing phases. In our tests, the formation energies of CoSb, Co₂P, Zr₂Co, HfCo₂, FeGe, FeSi and Cr₃Si lay about 0.1 to 0.2 eV per atom above measured ones, but those of Pt's alloys with Cr or Fe (CrPt₃, FePt, FePt₃ and Fe₃Pt) lay about as far below.", "r²SCAN can give a metal moments that are too large, or that the real one lacks, and can choose the wrong order."], "values": {"formation_energy_eV_per_atom": 0.022, "energy_above_hull_meV_per_atom": 44, "cohesive_energy_eV_per_atom": 4.18, "band_gap_eV": 0.0, "states_at_fermi_level_per_eV_per_atom": 1.04, "unenhanced_sommerfeld_coefficient_mJ_per_K2_per_mol_of_atoms": 2.46, "density_g_per_cm3": 11.29, "volume_Å3_per_atom": 14.49, "magnetic_order": "ferromagnetic", "kind_of_order_is_decided_in_this_method": true, "net_moment_μB_per_formula_unit": 3.96, "dimensions_of_bonding": 3, "is_polar": false, "nearest_neighbours_Å": {"Pd–Pd": 2.67, "Co–Pd": 2.72}, "neighbours": {"Co": "12 Pd (6 at 2.72 and 6 at 2.73 Å) [anticuboctahedron]", "Pd1": "3 Co at 2.73 Å and 9 Pd (3 at 2.73 and 6 at 2.75 Å) [anticuboctahedron]", "Pd2": "10 Pd (2 at 2.67, 4 at 2.75 and 4 at 2.76 Å) and 2 Co at 2.72 Å [anticuboctahedron]"}, "lowest_mixture_of_other_formulas": [{"formula": "CoPd8", "space_group": "I4/mmm", "share_of_atoms": 0.75, "formation_energy_eV_per_atom": -0.021, "structure_is_from": "OQMD"}, {"formula": "CoPd2", "space_group": "I4/mmm", "share_of_atoms": 0.25, "formation_energy_eV_per_atom": -0.025, "structure_is_from": "Alexandria"}], "energy_above_that_mixture_meV_per_atom": 44}, "structure": {"cell": {"a": 4.73, "c": 4.487}, "sites": [["Co", "1a", 0, 0, 0], ["Pd", "2c", "1/3", "2/3", 0], ["Pd", "3g", 0.3262, 0, 0.5]], "relaxed_in": "r²SCAN", "before_relaxation": {"source": "a calculated one from the Alexandria database", "space_group": "P-62m", "cell": {"a": 4.779, "c": 4.499}, "sites": [["Co", "1a", 0, 0, 0], ["Pd", "2c", "1/3", "2/3", 0], ["Pd", "3g", 0.326, 0, 0.5]]}}, "notes_on_the_results": {"notes": ["Another structure of this formula, one from Alexandria in space group Cmmm, lies 39 meV per atom below the crystal. That structure has a formation energy of −0.017 eV per atom and 14.4 Å³ per atom, and is listed with 6 atoms in its primitive cell. On its own mesh of k-points, that structure's gap is zero in r²SCAN."]}, "run_times": {"relaxation_and_ground_state": ["The learned potential PET-OMat, first guess at the structure, which DFT may not use (6 atoms): 8 s on 4 vCPUs (AMD EPYC).", "r²SCAN single point, 6 runs (spin-polarised): from 19 s (6 atoms, 5×5×5 k-mesh) to 1.9 min (6 atoms, 1,584 k-points) on 4 vCPUs (AMD EPYC), summing to 6.0 min.", "r²SCAN relaxation (6 atoms, 576 k-points, spin-polarised, 5 steps): 48 s on 16 vCPUs (AMD EPYC).", "r²SCAN single point (6 atoms, 8×8×8 k-mesh, light settings): 11 s on 4 vCPUs (AMD EPYC).", "r²SCAN single point, 5 runs (spin-polarised): from 16 s (12 atoms, 256 k-points, light settings) to 2.8 min (24 atoms, 396 k-points) on 16 vCPUs, summing to 4.5 min.", "r²SCAN relaxation, 3 runs (spin-polarised, 5 steps): from 24 s (12 atoms, 216 k-points) to 1.8 min (24 atoms, 112 k-points) on 16 vCPUs, summing to 2.8 min.", "r²SCAN single point with band energies, 2 runs (6 atoms, 1,584 k-points, bands at 210 k-points, spin-polarised): 60 s to 1.9 min each on 16 vCPUs (Intel Xeon).", "Together these used 3.3 vCPU-hours."]}}